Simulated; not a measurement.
{"formula": "Mn3O4", "space_group": "I4_1/a", "property": "Bader charges", "method": {"name": "r²SCAN+U (U = 1.7 eV on Mn), with Bader's analysis of the density", "program": "our DFT code", "known_error": "In our tests on over 100 crystals, our DFT code's and VASP's mean charges of an element differed by 0.01 e in the median, and by about 0.3 e at most, in perchlorates, where our DFT code's match a calculation with all the electrons."}, "notes": ["Sites are numbered by element in the order of the structure's list, and are given only where an element's atoms differ by 0.05 e or more.", "A Bader charge is not an oxidation state: in a salt it's usually smaller, and in an alloy it also counts how the atoms share the space.", "Our own script averages the atoms' charges, and gives any maximum of the density on a bond between two like atoms of a non-metal or metalloid to those atoms.", "The remaining notes are on the crystal's structure and ground state.", "In our tests on oxides, the gap in r²SCAN with a U missed measured ones by 0.5 eV on average, and was about as often too wide as too narrow.", "r²SCAN+U can choose the wrong magnetic order, or give one to a crystal that really has none."], "caution": "The crystal's structure or ground state is in some doubt; see the notes after the results.", "values": {"mean_charges_e": {"Mn": 1.72, "O": -1.29}, "charges_of_unlike_sites_e": {"Mn1": 1.53, "Mn2": 1.81}, "mean_basin_volumes_Å3": {"Mn": 9.3, "O": 12.6}}, "structure": {"origin_choice": 2, "cell": {"a": 6.148, "c": 8.298}, "sites": [["Mn", "4a", 0, 0.25, 0.125], ["Mn", "8d", 0, 0, 0.5], ["O", "16f", 0.0338, 0.0192, 0.7317]], "relaxed_in": "r²SCAN+U (U = 1.7 eV on Mn)", "starting_structure": "a guess, made by putting other elements into another crystal's structure, and relaxing or resizing it with learned potentials"}, "ground_state": {"method": "r²SCAN+U", "program": "our DFT code", "energy_above_hull_meV_per_atom": 13, "magnetic_order": "antiferromagnetic"}, "notes_on_the_results": {"notes": ["The remaining notes are on the crystal's structure and ground state.", "The crystal lies 13 meV per atom above another structure of this formula, a measured one (COD 9001963) in space group I4_1/amd.", "In its magnetic order, a distortion shifts atoms by up to 0.01 Å, which is averaged out in the structure that is given."]}, "run_times": {"this_property": ["Our DFT code, r²SCAN+U single point with Bader charges (28 atoms, 108 k-points, spin-polarised): 2.0 min on 16 vCPUs (AMD EPYC)."]}}